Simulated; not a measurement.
{"formula": "La4Al2O9", "space_group": "P2_1/c", "property": "orbital make-up of the electronic states", "method": {"name": "r²SCAN, with Löwdin's projections of the states", "program": "our DFT code", "known_error": "In our tests on 61 crystals, our DFT code and VASP agreed within 0.05 eV on a centre and 1 point on a share nine times in ten, but another choice of orbitals often changes a share by 10 to 60% of itself, and typically moves a centre by 0.1 eV, or by 0.3 for an early metal's d and 0.7 for a metal's p."}, "notes": ["Our DFT code projects the states on free atoms' orbitals, made orthogonal by Löwdin's method, and our own script averages over energy, so counts and shares are approximate.", "A shell's centre is the mean energy of the middle 80% of its filled states, over all its element's atoms, and its marks are the means around their 10% and 90% points. Its count includes its share of the bonds, so a formally empty shell has one too.", "What a shell has below the lowest energy that is counted, as in the 2s bands of N, O and F, is left out, so its count can be short.", "Energies are from the valence-band top, and states are counted down to −12 eV. A shell may have gaps between its marks, so its centre is a mean and needn't be a level. Weight in a distant band can pull a mark far out, and the centre too.", "The shares of the highest filled and the lowest empty state are means over any states that are degenerate with them. Those within 0.3 eV can differ, since a flatter band nearby can outweigh that state.", "The d shell of La is wide enough to take in part of the neighbours' states, so its weight in the filled states can be too high.", "The f shell of La is empty in the free atom, so its count is mixed in from other states, and its weight in the filled states depends much on the projection.", "r²SCAN puts the empty f levels of La too low, so their share of the lowest empty states can be too high.", "The remaining notes are on the crystal's structure and ground state.", "The gap in r²SCAN is typically 20 to 30% too narrow, by our tests."], "caution": "Some of these results are doubtful; see the notes after them.", "structure": {"cell": {"a": 7.938, "b": 11.044, "c": 11.44, "beta": 109.82}, "sites": [["La", "4e", 0.0852, 0.1286, 0.4266], ["La", "4e", 0.2211, 0.5798, 0.6882], ["La", "4e", 0.2743, 0.0935, 0.7966], ["La", "4e", 0.4137, 0.6234, 0.0827], ["Al", "4e", 0.0292, 0.6939, 0.3707], ["Al", "4e", 0.4057, 0.1954, 0.1246], ["O", "4e", 0.0196, 0.7173, 0.7397], ["O", "4e", 0.052, 0.5421, 0.3336], ["O", "4e", 0.1639, 0.7376, 0.5195], ["O", "4e", 0.1703, 0.5013, 0.1038], ["O", "4e", 0.1867, 0.223, 0.124], ["O", "4e", 0.3151, 0.0007, 0.3939], ["O", "4e", 0.3859, 0.2345, 0.972], ["O", "4e", 0.4737, 0.7103, 0.7518], ["O", "4e", 0.4744, 0.0476, 0.1765]], "relaxed_in": "r²SCAN", "starting_structure": "a calculated one from the Materials Project"}, "values": {"filled_shells": {"La 5d": {"electrons_per_atom": 1.1, "centre_eV": -1.73, "lower_mark_eV": -3.0, "upper_mark_eV": -0.6}, "La 4f": {"electrons_per_atom": 0.2, "centre_eV": -0.77, "lower_mark_eV": -2.2, "upper_mark_eV": -0.1}, "Al 3p": {"electrons_per_atom": 0.7, "centre_eV": -2.44, "lower_mark_eV": -3.4, "upper_mark_eV": -1.2}, "O 2p": {"electrons_per_atom": 4.9, "centre_eV": -1.33, "lower_mark_eV": -3.0, "upper_mark_eV": -0.2}}, "shares_within_0.3_eV_of_the_valence_band_top_percent": {"O 2p": 90, "La 4f": 3, "La 5d": 2, "the rest": 4}, "shares_within_0.3_eV_of_the_conduction_band_bottom_percent": {"La 5d": 20, "O 2p": 9, "La 4f": 8, "Al 3p": 5, "the rest": 59}, "shares_of_the_highest_filled_state_percent": {"O 2p": 90, "La 4f": 3, "La 5d": 1, "the rest": 5}, "shares_of_the_lowest_empty_state_percent": {"La 5d": 14, "O 2p": 6, "Al 3p": 4, "La 4f": 4, "the rest": 71}}, "ground_state": {"method": "r²SCAN", "program": "our DFT code", "energy_above_hull_meV_per_atom": 15, "magnetic_order": "none"}, "notes_on_the_results": {"notes": ["The rest of the states lies in shells that aren't named, such as most elements' outer s, or in no orbital, as between the atoms. At the conduction-band bottom it is so large that the named shells are a poor description. Most metals' empty p shells aren't projected on, so their neighbours' counts and shares take in part of that weight."]}, "run_times": {"this_property": ["Our DFT code, r²SCAN single point with density of states (60 atoms, 36 k-points, 240-point k-mesh for the density of states): 6.1 min on 16 vCPUs (AMD EPYC)."]}}